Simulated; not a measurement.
{"formula": "KTl(HF2)2", "space_group": "I422", "property": "relaxed structure and formation energy", "method": {"name": "r²SCAN", "program": "our DFT code", "known_error": "On oxides and halides in our tests, it missed measured formation enthalpies by 0.07 eV per atom and volumes by 1% on average. Its competing phases and elements may have used any of our builds. Put on one zero, their energies agreed within 0.13 meV per atom in nine of ten, but about one magnetic run in fifty ended in another state."}, "notes": ["A learned potential took the relaxation's first steps, and DFT finished it. No distortion of lower symmetry was looked for, except any that an order of spins or orbitals brings, so the crystal may be unstable against one.", "The values with spin–orbit coupling rest on a further run, with no atom moved. All the others leave it out. In our tests on six compounds, our DFT code and VASP differed by 0.01 eV per atom on average in the coupling's effect on the formation energy.", "The hull is built from a list of measured and predicted phases of these elements, in the same method. Most of those were relaxed by a learned potential and then loosely by DFT, which in a few left the potential's cell as it was.", "Without spin–orbit coupling, which lowers free atoms of Tl, Pb, Bi and Po, the cohesive energy is too high.", "The formation energy leaves out zero-point energy, which matters with so much hydrogen.", "The formation energy is relative to bcc K, hcp Tl, H₂ molecules and F₂ molecules.", "Our list of phases has no other structure of this formula, so none was compared.", "Without spin–orbit coupling, the gap in r²SCAN of a halide of Tl or Pb is typically about 10% too narrow.", "With spin–orbit coupling a gap in r²SCAN is usually too narrow, so it needn't be nearer the real one than the gap without."], "values": {"formation_energy_eV_per_atom": -2.121, "energy_above_hull_meV_per_atom": 7, "cohesive_energy_eV_per_atom": 3.51, "band_gap_eV": 5.0, "gap_is_direct": false, "least_direct_gap_eV": 5.68, "density_g_per_cm3": 4.62, "volume_Å3_per_atom": 14.43, "magnetic_order": "none", "formation_energy_with_spin_orbit_eV_per_atom": -2.096, "band_gap_with_spin_orbit_eV": 4.7, "least_direct_gap_with_spin_orbit_eV": 5.04, "dimensions_of_bonding": 3, "is_polar": false, "nearest_neighbours_Å": {"H–F": 1.14, "K–F": 2.83, "Tl–F": 2.83}, "neighbours": {"K": "8 F at 2.83 Å [distorted KF₈ square antiprism]", "Tl": "8 F at 2.83 Å [distorted TlF₈ square antiprism]", "H": "2 F at 1.14 Å (180° apart)", "F": "1 H at 1.14 Å, 2 Tl at 2.83 Å and 2 K at 2.83 Å"}, "shortest_distances_of_other_pairs_Å": {"K–Tl": 3.53}, "lowest_mixture_of_other_formulas": [{"formula": "KHF2", "space_group": "I4/mcm", "share_of_atoms": 0.5, "formation_energy_eV_per_atom": -2.428, "structure_is_from": "the Materials Project"}, {"formula": "TlHF2", "space_group": "I4/mcm", "share_of_atoms": 0.5, "formation_energy_eV_per_atom": -1.827, "structure_is_from": "OQMD"}], "energy_above_that_mixture_meV_per_atom": 7}, "structure": {"cell": {"a": 5.72, "c": 7.056}, "sites": [["K", "2a", 0, 0, 0], ["Tl", "2b", 0, 0, 0.5], ["H", "4d", 0, 0.5, 0.25], ["F", "8j", 0.3592, 0.8592, 0.25]], "relaxed_in": "r²SCAN", "before_relaxation": {"source": "a calculated one from the Open Quantum Materials Database", "space_group": "I422", "cell": {"a": 5.639, "c": 6.79}, "sites": [["K", "2a", 0, 0, 0], ["Tl", "2b", 0, 0, 0.5], ["H", "4d", 0, 0.5, 0.25], ["F", "8j", 0.3565, 0.8565, 0.25]]}}, "notes_on_the_results": {"notes": ["Through its 8 F, Tl shares corners with 8 Tl. That count leaves out K.", "The relaxed crystal is itself among the listed phases, one from OQMD.", "No moments survive from a start with parallel spins.", "The band gap is indirect, from the zone-boundary point k = (0, 0, 1) to the zone-boundary point k = (0.5, 0.5, 0). The least direct gap lies at the zone-boundary point k = (0.5, 0.5, 0). Here k is in the reciprocal axes of the conventional cell."]}, "run_times": {"relaxation_and_ground_state": ["The learned potential PET-MAD, first guess at the structure, which DFT may not use (8 atoms): 16 s on 4 vCPUs (AMD EPYC).", "Our DFT code, r²SCAN single point, 3 runs (8 atoms): from 4 s (75 k-points) to 6 s (7×7×7 k-mesh) on 4 vCPUs (AMD EPYC), summing to 15 s.", "Our DFT code, r²SCAN relaxation (8 atoms, 72 k-points, 4 steps): 7 s on 4 vCPUs (AMD EPYC).", "Our DFT code, r²SCAN single point with band energies, 2 runs (8 atoms, 72 k-points): 5 s (bands at 8 k-points) and 7 s (bands at 63 k-points) on 4 vCPUs (AMD EPYC).", "Our DFT code, r²SCAN+SOC single point with band energies (8 atoms, 75 k-points, bands at 9 k-points): 9 s on 4 vCPUs (AMD EPYC).", "Our DFT code, r²SCAN+SOC single point with band energies (8 atoms, 75 k-points, with a search for the band edges over many further k-points): 9 s on 16 vCPUs (Intel Xeon).", "Together these used 6.3 vCPU-minutes."]}}